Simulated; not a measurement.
{"formula": "BaLa2Ta2N6", "space_group": "I4/mmm", "property": "lattice thermal conductivity", "of": {"temperature_K": 600}, "method": {"name": "the phonons' Boltzmann equation with three-phonon, four-phonon and isotope scattering but none by electrons, and wave-like tunnelling between branches, on forces from r²SCAN", "program": "The DFT code, phono3py 4.13 and FourPhonon 1.3, with our own scripts for the force constants", "known_error": "In our test of r²SCAN near 300 K on 7 crystals with such strongly damped phonons, it was typically a factor of 1.4 from the measured value, and mostly too low. None of those was a metal or a magnet, or held hydrogen."}, "notes": ["The crystal is taken as perfectly ordered, and any mixing of its elements on one kind of site, as in a solid solution, would usually lower the conductivity, and greatly if their masses differ widely.", "The conductivity is a mean over directions, for the perfect lattice as it is at 0 K, whether or not that survives to this temperature.", "The force constants were fitted to the forces in 80 randomly displaced supercells, without the long-range forces of Born charges, which need a gap.", "In r²SCAN the crystal has no gap, or one of under 0.1 eV. Heat that electrons carry, which is most of a good metal's, is left out, and so is their scattering of phonons. In our test, InAs, InSb and black phosphorus, whose calculated gaps are under 0.1 eV, came within 13% of their measured conductivities. Cu, TiC and θ-TaN came within 15% of the lattice's part in published calculations that have that scattering, but W was 4 times as high. Al was about 2 to 3.5 times as high as published even without it. TiN, HfN, TaC and NbC, which were checked for their high values, were 4 to 9 times as high as published lattice parts.", "The strongest bonds set the cubic forces' share, which says little of a loosely held atom.", "The carriers' medians are weighted by the heat that each mode carries, and that of the free path needn't be the product of the other two. These medians follow whichever modes still carry the heat, so more scattering can raise them.", "The carriers' speed along a direction is only its part that way, and the figures that name no direction are of the mean.", "Branches are counted from the lowest at each wavevector.", "The phonons' mesh has 726 wavevectors, and a listed mode's share of the heat is that of all its equivalent wavevectors together. The modes nearest Γ also stand for the longer waves that the mesh misses, so their shares, and those of the lowest frequencies, depend on the mesh. The four-phonon rates are sampled at random, so the lifetime and share of a mode that is scattered mostly that way can be far off.", "Tunnelling between branches is in the conductivity, and is left out of the shares of the heat and of the medians.", "The heat capacity and the diffusivity too are the vibrations' alone.", "The supercells' electrons are smeared by 0.2 eV, which weakens any anomaly that comes from the Fermi surface.", "Wavevectors q are in the reciprocal axes of the conventional cell.", "The values leave out spin–orbit coupling."], "caution": "Some of these results are doubtful; see the notes after them.", "structure": {"cell": {"a": 4.103, "c": 21.107}, "sites": [["Ba", "2a", 0, 0, 0], ["La", "4e", 0, 0, 0.1812], ["Ta", "4e", 0, 0, 0.3895], ["N", "4e", 0, 0, 0.2997], ["N", "8g", 0, 0.5, 0.0963]], "relaxed_in": "r²SCAN", "starting_structure": "a calculated one, made by putting other elements into a structure from the Materials Project or the Crystallography Open Database and relaxing it with the learned potential PET-OMat"}, "values": {"conductivity_W_per_m_K": 2.8, "conductivity_by_axis_W_per_m_K": {"a": 3.6, "b": 3.6, "c": 1.3}, "isotopically_pure_conductivity_W_per_m_K": 2.8, "conductivity_in_100_nm_grains_W_per_m_K": 2.5, "conductivity_by_axis_within_one_100_nm_grain_W_per_m_K": {"a": 3.2, "b": 3.2, "c": 1.1}, "frequency_below_which_heat_is_carried_in_100_nm_grains_cm-1": {"50%": 103, "90%": 477}, "percent_of_heat_by_the_lowest_three_branches_in_100_nm_grains": 38, "lattice_thermal_diffusivity_mm2_per_s": 1.2, "isochoric_heat_capacity_MJ_per_m3_K": 2.41, "heat_carriers": {"median_free_path_nm": 4.1, "median_speed_km_per_s": 2.8, "median_lifetime_ps": 2.3, "percent_of_heat_capacity_that_carries_half_the_heat": 3.8}, "heat_carriers_along_the_best_direction": {"median_speed_km_per_s": 2.6, "median_lifetime_ps": 1.4, "percent_of_heat_capacity_that_carries_half_the_heat": 2.2}, "heat_carriers_along_the_worst_direction": {"median_speed_km_per_s": 1.8, "median_lifetime_ps": 6.9, "percent_of_heat_capacity_that_carries_half_the_heat": 0.32}, "frequency_below_which_heat_is_carried_cm-1": {"50%": 85, "90%": 462}, "percent_of_heat_by_frequency_cm-1": {"0 to 100": 55, "100 to 200": 8, "200 to 300": 6, "300 to 400": 16, "400 to 500": 8, "500 to 600": 4, "over 600": 3}, "percent_of_heat_by_branch": {"1": 13, "2": 17, "3": 14, "4": 5, "5": 5, "6": 1, "7 to 33": 45}, "modes_that_carry_the_most_heat": [{"branch": 3, "at": "q = (1/11, 0, 1/3)", "equivalent_wavevectors": 8, "frequency_cm-1": 46, "speed_km_per_s": 4.7, "lifetime_ps": 7.2, "percent_of_heat": 2.9}, {"branch": 2, "at": "q = (1/11, 0, 0)", "equivalent_wavevectors": 4, "frequency_cm-1": 27, "speed_km_per_s": 3.4, "lifetime_ps": 20, "percent_of_heat": 2.7}, {"branch": 2, "at": "q = (1/11, 0, 1/3)", "equivalent_wavevectors": 8, "frequency_cm-1": 30, "speed_km_per_s": 3.2, "lifetime_ps": 14, "percent_of_heat": 2.5}, {"branch": 3, "at": "q = (1/11, 0, 0)", "equivalent_wavevectors": 4, "frequency_cm-1": 39, "speed_km_per_s": 5.0, "lifetime_ps": 8.6, "percent_of_heat": 2.4}, {"branch": 1, "at": "q = (1/11, 0, 0)", "equivalent_wavevectors": 4, "frequency_cm-1": 20, "speed_km_per_s": 2.8, "lifetime_ps": 19, "percent_of_heat": 1.7}, {"branch": 3, "at": "q = (1/11, 1/11, 1/3)", "equivalent_wavevectors": 8, "frequency_cm-1": 63, "speed_km_per_s": 4.6, "lifetime_ps": 4.9, "percent_of_heat": 1.6}, {"branch": 1, "at": "q = (1/11, 0, 1/3)", "equivalent_wavevectors": 8, "frequency_cm-1": 26, "speed_km_per_s": 2.7, "lifetime_ps": 12, "percent_of_heat": 1.6}, {"branch": 3, "at": "q = (1/11, 1/11, 0)", "equivalent_wavevectors": 4, "frequency_cm-1": 59, "speed_km_per_s": 5.0, "lifetime_ps": 6.2, "percent_of_heat": 1.4}], "heat_capacity_weighted_anharmonic_linewidth_percent_of_frequency": 6.4, "that_linewidth_without_four_phonon_scattering_percent": 3.7, "cubic_forces_at_classical_thermal_displacements_percent_of_harmonic": 19, "four_phonon_percent_of_heat_carrying_phonons_scattering": 21, "tunnelling_percent_of_conductivity": 16}, "ground_state": {"method": "r²SCAN", "program": "dft", "energy_above_hull_meV_per_atom": 25, "magnetic_order": "none"}, "notes_on_the_results": {"notes": ["The conductivity would be 30% higher without four-phonon scattering, and 1% lower in the relaxation-time approximation.", "Our own correction for the longest sound waves, which phono3py's mesh samples poorly, gives 7% of the conductivity.", "The grains' walls are taken to scatter every phonon. The conductivity in grains includes 0.46 W/(m K) of tunnelling, which was calculated again with the walls' scattering added to the modes' widths. The values by axis within one grain include tunnelling.", "Tunnelling isn't calculated again for the mean values without four-phonon scattering and with one isotope of each element, but is held at 0.46 W/(m K).", "By the fitted force constants, the lowest optical mode at Γ is 65 cm⁻¹, moving the atoms mostly perpendicular to c, with 51% of its kinetic energy on Ta and 45% on La; and the lowest mode of the waves that double the cell, at the zone-boundary point q = (0, 0, 1), is 38 cm⁻¹, moving the atoms mostly perpendicular to c, with 49% of its kinetic energy on Ta and 44% on La. Under 40 cm⁻¹ the fit can be off by tens of cm⁻¹, and can hide a weak instability. A mode can be low because its atoms are heavy, so these shares needn't show which atom is held most loosely. But a separate calculation by frozen waves gave 28 cm⁻¹ for the lowest mode of the waves that double the cell. So at least one of the two calculations is off there, and the conductivity may be too.", "At 600 K its phonons are strongly damped. Heat then also shifts their frequencies, which is left out, and can change the value by a third or more.", "A separate calculation of its harmonic spectrum, by frozen waves, found no imaginary mode at its own wavevectors.", "The remaining notes are on the crystal's structure and ground state.", "The ground state's bands, in r²SCAN, touch or overlap only slightly, and that functional can close a real gap."]}, "run_times": {"this_property": ["Drawing of randomly displaced supercells: 1 s on 4 vCPUs (AMD EPYC).", "r²SCAN single point, 84 runs: from 17 s (33 atoms, 36 k-points) to 66 s (55 atoms, 4×4×4 k-mesh) on 16 vCPUs (AMD EPYC), summing to 37 min.", "phono3py and FourPhonon, phonon Boltzmann transport with three-phonon scattering and randomly sampled four-phonon processes, after a fit of force constants to given forces (11 atoms, 726 three-phonon q-points): 4.5 min on 16 vCPUs (AMD EPYC).", "Together these used 11 vCPU-hours."]}}